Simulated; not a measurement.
{"formula": "Mo2GeC", "space_group": "P6_3/mmc", "property": "relaxed structure and formation energy", "method": {"name": "r²SCAN", "program": "dft", "known_error": "On alloys and other crystals with few anions or none in our tests, it missed measured formation enthalpies by 0.05 eV per atom and volumes by 1.5% on average. Its competing phases and elements may have used any of our builds. Put on one zero, their energies agreed within 0.13 meV per atom in nine of ten, but about one magnetic run in fifty ended in another state."}, "notes": ["A learned potential took the relaxation's first steps, and DFT finished it. No distortion of lower symmetry was looked for, except any that an order of spins or orbitals brings, so the crystal may be unstable against one.", "The hull is built from a list of measured and predicted phases of these elements, in the same method. Most of those were relaxed by a learned potential and then loosely by DFT, which in a few left the potential's cell as it was.", "In our tests the cohesive energies of 22 transition metals missed by 0.4 eV per atom on average, and a compound carries its elements' errors in proportion.", "The states at the Fermi level are averaged over about 0.1 eV.", "The formation energy is relative to bcc Mo, diamond Ge and graphite.", "Our list of phases has no other structure of this formula, so none was compared."], "structure": {"cell": {"a": 3.139, "c": 12.443}, "sites": [["Mo", "4f", "1/3", "2/3", 0.5898], ["Ge", "2c", "1/3", "2/3", 0.25], ["C", "2a", 0, 0, 0]], "relaxed_in": "r²SCAN", "before_relaxation": {"source": "a calculated one from the Open Quantum Materials Database", "space_group": "P6_3/mmc", "cell": {"a": 3.137, "c": 12.67}, "sites": [["Mo", "4f", "1/3", "2/3", 0.5893], ["Ge", "2c", "1/3", "2/3", 0.25], ["C", "2a", 0, 0, 0]]}}, "values": {"formation_energy_eV_per_atom": -0.058, "energy_above_hull_meV_per_atom": 96, "cohesive_energy_eV_per_atom": 5.75, "band_gap_eV": 0.0, "states_at_fermi_level_per_eV_per_atom": 0.51, "unenhanced_sommerfeld_coefficient_mJ_per_K2_per_mol_of_atoms": 1.21, "density_g_per_cm3": 8.65, "volume_Å3_per_atom": 13.27, "magnetic_order": "none", "dimensions_of_bonding": 3, "is_polar": false, "nearest_neighbours_Å": {"Mo–C": 2.13, "Mo–Ge": 2.69}, "neighbours": {"Mo": "3 C at 2.13 Å, 3 Ge at 2.69 Å and 9 Mo (3 at 2.88 and 6 at 3.14 Å)", "Ge": "6 Mo at 2.69 Å and 6 Ge at 3.14 Å", "C": "6 Mo at 2.13 Å [CMo₆ octahedron, angles 85 to 95°]"}, "lowest_mixture_of_other_formulas": [{"formula": "MoC", "space_group": "P-6m2", "share_of_atoms": 0.5, "formation_energy_eV_per_atom": -0.159, "structure_is_from": "the Materials Project"}, {"formula": "MoGe2", "space_group": "Pnma", "share_of_atoms": 0.3, "formation_energy_eV_per_atom": -0.144, "structure_is_from": "the Materials Project"}, {"formula": "Mo3Ge", "space_group": "Pm-3n", "share_of_atoms": 0.2, "formation_energy_eV_per_atom": -0.155, "structure_is_from": "the Materials Project"}], "energy_above_that_mixture_meV_per_atom": 96}, "notes_on_the_results": {"notes": ["Through its 3 C, Mo shares edges with 3 Mo, and corners with 9 Mo (Mo–C–Mo 95 to 180°). That count leaves out Ge.", "The relaxed crystal is itself among the listed phases, one built by analogy.", "No lower state came from starting with parallel or opposed spins."]}, "run_times": {"relaxation_and_ground_state": ["The learned potential PET-MAD, first guess at the structure, which DFT may not use (8 atoms): 15 s on 4 vCPUs (AMD EPYC).", "r²SCAN single point, 10 runs (8 atoms): from 3 s (432 k-points, light settings) to 11 s (128 k-points, spin-polarised) on 4 vCPUs (AMD EPYC), summing to 70 s.", "r²SCAN single point, 2 runs (16 atoms, 216 k-points, spin-polarised, light settings): 10 to 16 s each on 16 vCPUs (Intel Xeon).", "r²SCAN relaxation (8 atoms, 432 k-points, 6 steps): 19 s on 4 vCPUs (AMD EPYC).", "r²SCAN single point with band energies (8 atoms, 588 k-points, bands at 204 k-points): 17 s on 4 vCPUs (AMD EPYC).", "Together these used 15 vCPU-minutes."]}}